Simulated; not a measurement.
{"formula": "AgCrS2", "space_group": "R-3m", "property": "magnetocrystalline anisotropy and orbital moments", "method": {"name": "r²SCAN with spin–orbit coupling, in the projected form, by second variation", "program": "dft", "known_error": "On insulators with first-row d³ or high-spin d⁵ ions in our tests, it missed the measured anisotropy by up to 0.35 meV per magnetic atom. On eight of those in the DFT code, second variation missed by up to 0.13 meV, which was half of that crystal's measured value, and gave the wrong sign for one with a tiny anisotropy. r²SCAN has no unique form for spins that can tilt. On 60 random magnets with small cells, in the DFT code but with older PAW data and coarser k-meshes, the spin–orbit part in its multicollinear form, which we trust less, differed from the projected form's by a median of 21%, and had the other sign for 6. In the projected form, second variation came within 10% of self-consistent runs for 56 of the 58 of those that had both."}, "notes": ["The anisotropy is for 0 K, and includes the dipolar energy. We haven't tested the orbital moments against measurements.", "The remaining notes are on the crystal's structure and ground state.", "r²SCAN can choose the wrong magnetic order, or give one to a crystal that really has none."], "caution": "Some of these results are doubtful; see the notes after them.", "values": {"anisotropy_constant_MJ_per_m3": -0.36, "anisotropy_energy_meV_per_magnetic_atom": -0.18, "easy_plane_at_right_angles_to": "c", "direction_is_clear_of_the_known_error": false, "orbital_moments_μB": {"spins along c": {"Cr": -0.011}, "spins along a": {"Cr": -0.019}}}, "structure": {"cell": {"a": 3.528, "c": 21.802}, "sites": [["Ag", "3a", 0, 0, 0], ["Cr", "3b", 0, 0, 0.5], ["S", "6c", 0, 0, 0.1083]], "relaxed_in": "r²SCAN", "starting_structure": "a calculated one from the Alexandria database"}, "ground_state": {"method": "r²SCAN", "program": "dft", "energy_above_hull_meV_per_atom": 0, "magnetic_order": "antiferromagnetic"}, "notes_on_the_results": {"notes": ["In the calculated order, spins are parallel out to 7.06 Å, and opposed in all of the Cr–Cr pairs at 7.55 Å and in all at 8.33 Å. The real crystal's pattern can be another.", "Spin–orbit coupling is added to the collinear state by second variation. In r²SCAN the spin moments within atomic spheres are Cr ±2.74, S ±0.06 μB. Without spin–orbit coupling, and on a rough k-mesh, the gap is about 1.5 eV.", "The spins come out lying in the plane at right angles to c. Along c they cost 0.176 meV per magnetic atom more, so K = −0.359 MJ/m³. In our tests on insulators semilocal functionals have missed by as much as this K, so which direction is easiest is in some doubt.", "In meV per magnetic atom, the energy along a less that along c is made of −0.087 from spin–orbit coupling in second variation and −0.089 from the dipolar fields between the atoms (without a sample's shape). Half the change in each element's spin–orbit energy is Ag −0.017, Cr −0.067, S −0.004. That splits what two elements cause together equally between them, and would add up to the first part if second order were exact.", "Orbital moments are means over a site's atoms, projected on orthogonalised (Löwdin) atomic orbitals, in second variation, and positive where parallel to the atom's spin.", "The dipolar part is summed over the spin density of the run without spin–orbit coupling. It leaves out each atom's field on itself, taking an atom to be all the points that lie nearest to it. With touching spheres as the atoms, it would be −0.087 meV per magnetic atom, in place of −0.089.", "In its projected form, r²SCAN sees the spin density only along the direction that is being tested, so a tilt of the spins away from that direction has no exchange field.", "The finest k-mesh has 800 points, with a smearing of 0.05 eV. The directions are compared by their free energies at that smearing. The PAW data and the cutoff, of 528 eV, are the defaults of the DFT code.", "The remaining notes are on the crystal's structure and ground state.", "Without a U, the gap in r²SCAN of a compound with moments on an open d shell can be several times too narrow."]}, "run_times": {"this_property": ["r²SCAN single point (8 atoms, 100 k-points, spin-polarised): 10 s on 4 vCPUs (Intel Xeon).", "NumPy and SciPy, dipolar sum over the spin density: 4 s on 4 vCPUs (Intel Xeon).", "r²SCAN single point with force-theorem magnetic anisotropy, continued from the converged state, 2 runs (8 atoms, 100 k-points, spin-polarised): 24 s and 70 s (800-point k-mesh for the non-self-consistent bands) on 4 vCPUs (Intel Xeon).", "Together these used 7.2 vCPU-minutes."]}}